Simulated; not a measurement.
{"formula": "MgCdSn2As4", "space_group": "I-4", "property": "point defect", "of": {"defect": "Li on Mg's site"}, "method": {"name": "DD-RSH-CAM supercell at one k-point, with the atoms held where r²SCAN+rVV10 left them after a search in PBEsol, and corrected for its size", "program": "VASP 6.6.1, with our DFT code for the band gap and the permittivities, and pydefect 0.10.1 for the correction", "known_error": "Four deep acceptors' levels were 0.4 to 1.2 eV deeper than measured."}, "notes": ["Charges from +1 to −1 were calculated, in a supercell of 48 atoms whose images lie 11.3 Å apart. There, at one mean-value k-point, away from Γ, VASP relaxed eight defect structures with PBEsol, and then, with r²SCAN+rVV10, the best at each charge that the defect held. A relaxation stops, often at its first step in the second functional, once it is predicted to gain under 4 meV more in the first or 8 meV in the second, and that gain is counted. One that runs out of steps may have up to 50 meV left. The size correction (after Kumagai and Oba) uses a static permittivity of 13.8 to 14.3 by axis.", "Only the nearest neighbours are listed, so longer bonds may be left out.", "A shallow level's depth isn't the hybrid's own, since the model takes its mass and permittivity from the study in r²SCAN."], "caution": "Some of these results are doubtful; see the notes after them.", "values": {"host_band_gap_eV": 0.95, "stable_charges": [0, -1], "transition_levels": [{"charges": "0/-1", "above_valence_band_eV": 0.02, "below_conduction_band_eV": 0.93, "kind": "shallow acceptor"}]}, "structure": {"cell": {"a": 6.094, "c": 11.909}, "sites": [["Mg", "2a", 0, 0, 0], ["Cd", "2c", 0, 0.5, 0.25], ["Sn", "2b", 0, 0, 0.5], ["Sn", "2d", 0, 0.5, 0.75], ["As", "8g", 0.2469, 0.2521, 0.8765]], "relaxed_in": "r²SCAN+rVV10", "starting_structure": "a calculated one from the Open Quantum Materials Database"}, "ground_state": {"method": "r²SCAN+rVV10", "program": "our DFT code", "energy_above_hull_meV_per_atom": 0, "magnetic_order": "none"}, "notes_on_the_results": {"notes": ["VASP then ran DD-RSH-CAM on two of the defect's structures and on the perfect cell, with the atoms held. Those are the states that were stable in r²SCAN or might become so, and the hybrid hasn't tested any other charge. The valence-band top is the perfect cell's highest level, moved by r²SCAN's step from its k-point to the true top, and the gap of 0.9 eV is DD-RSH-CAM's by our DFT code. These values leave out spin–orbit coupling, which narrows the ground state's gap by 0.08 eV. DD-RSH-CAM's share of exact exchange falls from 100% at short range to 9% at long range, which is the inverse of the crystal's electronic permittivity, and is half way between at 0.4 Å.", "As the Fermi level rises through the gap, the defect's charge goes from 0 to −1. (0/−1) is shallow: no deeper state of its hole was found, and a hydrogen-like model with a calculated band mass of 0.29 free-electron masses binds it by roughly 0.02 eV. No positive state was found to be stable in the gap.", "Counting from the valence-band top, the study from r²SCAN+rVV10's energies, in HSE06's gap of 0.8 eV, has (0/−1) shallow, about 0.02 eV from the valence-band top by a hydrogen-like model.", "At a charge of −1, it has 4 As at 2.49 Å, where Mg had 4 As at 2.61 Å.", "In DD-RSH-CAM some of the charge is in a band at a charge of 0, so that state is left out.", "These further numbers aren't settled. A state at a charge of 0 isn't counted, since some of the charge is in a band. If it is counted, then by DD-RSH-CAM's own states, at 0 and −1, (0/−1) lies 0.15 eV above the valence-band top. The energy of so spread a hole depends on the cell. At its one k-point, the perfect crystal's highest filled level lies 0.20 eV below the valence-band top, and the hole gains up to 0.15 eV by exchange with itself.", "The remaining notes are on the crystal's structure and ground state.", "At its size, the gap in r²SCAN+rVV10 is typically 20 to 40% too narrow, by our tests, and can be under half the real one."]}, "run_times": {"this_property": ["Our DFT code, r²SCAN DFPT permittivity and Born charges with their ground state (8 atoms, 200 k-points, further k-points of its own for the field's response): 1.8 min on 16 vCPUs (AMD EPYC).", "Our DFT code, RPA@r²SCAN dielectric matrix at one q-point with its ground state (8 atoms, 4 k-points, 922 empty bands, 150 eV screening cutoff): 28 s on 16 vCPUs (AMD EPYC).", "Our DFT code, DD-RSH-CAM single point (8 atoms, 75 k-points): 64 s on 16 vCPUs (AMD EPYC).", "Our DFT code, r²SCAN single point, 2 runs (8 atoms): 11 s (4×4×4 k-mesh) and 19 s (200 k-points) on 4 vCPUs (AMD EPYC).", "Our DFT code, r²SCAN single point with band energies, 3 runs (8 atoms, 5×5×5 k-mesh): from 12 s (bands at 3 k-points) to 30 s (bands at 97 k-points) on 4 vCPUs (AMD EPYC), summing to 56 s.", "Our DFT code, HSE06 single point (8 atoms, 75 k-points): 43 s on 16 vCPUs (AMD EPYC).", "Our DFT code, r²SCAN DFPT Γ-point phonons, permittivity and Born charges with their ground state (8 atoms, 200 k-points, further k-points of its own for the field's response): 2.8 min on 16 vCPUs (AMD EPYC).", "pydefect, finite-size charge corrections, 8 runs: 2 to 3 s each on 4 vCPUs, summing to 18 s.", "Its runs, timed or not, include those on the perfect crystal, and the semilocal search for the defect's structures."]}}